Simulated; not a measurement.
{"formula": "Cs2K4Mg2O5", "space_group": "C2/m", "property": "spin–orbit splittings at the band edges", "method": {"name": "r²SCAN with spin–orbit coupling", "program": "dft", "known_error": "In our tests on 11 semiconductors with no atom heavier than tellurium, r²SCAN's split-off energies were typically 5% under the measured ones (in Carrier and Wei, arXiv:cond-mat/0403409), while its gaps are usually too narrow, and its spin splittings have had only one test against measurement (Sakano et al., arXiv:1205.3005)."}, "notes": ["The bands, and so the gap, were made self-consistent with spin–orbit coupling, with no atom moved.", "The crystal has an inversion, which with time reversal keeps every level twofold, so no band's spins are split.", "Coordinates of k are in the reciprocal axes of the conventional cell.", "The remaining notes are on the crystal's structure and ground state.", "The gap in r²SCAN is typically 20 to 30% too narrow, by our tests."], "structure": {"cell": {"a": 6.942, "b": 11.689, "c": 6.93, "beta": 91.21}, "sites": [["Cs", "4i", 0.3262, 0, 0.3099], ["K", "4g", 0, 0.2362, 0], ["K", "4h", 0, 0.2295, 0.5], ["Mg", "4i", 0.1983, 0, 0.8155], ["O", "2a", 0, 0, 0], ["O", "8j", 0.205, 0.3585, 0.2729]], "relaxed_in": "r²SCAN", "starting_structure": "a calculated one from the Open Quantum Materials Database"}, "values": {"r²SCAN_gap_without_the_coupling_eV": 2.53, "r²SCAN_gap_with_the_coupling_eV": 2.53, "valence_top_at": "near k = (0.21, 0, 0.21)", "conduction_bottom_at": "Γ", "valence_spin_splitting_meV": 0, "valence_spin_splitting_coefficient_α_eV_Å": 0, "conduction_spin_splitting_meV": 0, "conduction_spin_splitting_coefficient_α_eV_Å": 0}, "ground_state": {"method": "r²SCAN", "program": "dft", "energy_above_hull_meV_per_atom": 63, "magnetic_order": "none"}, "notes_on_the_results": {"notes": ["Without the coupling, neither edge is a threefold level that lies clear of the other bands, so no split-off energy is given."]}, "run_times": {"this_property": ["r²SCAN+SOC single point with band energies (13 atoms, 32 k-points, with a search for the band edges over many further k-points): 18 s on 16 vCPUs (Intel Xeon)."]}}